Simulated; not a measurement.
{"formula": "La3RhAu", "space_group": "Cmcm", "property": "Bader charges", "method": {"name": "r²SCAN, with Bader's analysis of the density", "program": "our DFT code", "known_error": "In our tests on over 100 crystals, our DFT code's and VASP's mean charges of an element differed by 0.01 e in the median, and by about 0.3 e at most, in perchlorates, where our DFT code's match a calculation with all the electrons."}, "notes": ["A Bader charge is not an oxidation state: in a salt it's usually smaller, and in an alloy it also counts how the atoms share the space.", "Our own script averages the atoms' charges, and gives any maximum of the density on a bond between two like atoms of a non-metal or metalloid to those atoms.", "Electrons between the atoms, as in an electride, count as an atom's unless the density has a maximum there.", "The values leave out spin–orbit coupling."], "caution": "The crystal's structure or ground state is in some doubt; see the notes after the results.", "structure": {"cell": {"a": 4.15, "b": 13.545, "c": 10.707}, "sites": [["La", "4c", 0, 0.0798, 0.25], ["La", "8f", 0, 0.3635, 0.0645], ["Rh", "4a", 0, 0, 0], ["Au", "4c", 0, 0.7494, 0.25]], "relaxed_in": "r²SCAN", "starting_structure": "a calculated one from the Alexandria database"}, "values": {"mean_charges_e": {"La": 1.21, "Rh": -1.83, "Au": -1.79}, "mean_basin_volumes_Å3": {"La": 27.1, "Rh": 31.2, "Au": 37.9}}, "ground_state": {"method": "r²SCAN", "program": "our DFT code", "energy_above_hull_meV_per_atom": 25, "magnetic_order": "none"}, "notes_on_the_results": {"notes": ["The remaining notes are on the crystal's structure and ground state.", "Another structure of this formula, one built by analogy with a form of La₃RhPb, in space group Pnma, lies 20 meV per atom below the crystal."]}, "run_times": {"this_property": ["Our DFT code, r²SCAN single point with Bader charges (10 atoms, 288 k-points): 47 s on 4 vCPUs (AMD EPYC)."]}}